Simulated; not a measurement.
{"formula": "Sr3B2S6", "space_group": "C2/c", "property": "point defect", "of": {"defect": "Mn on Sr's site", "site": ["Sr", "8f", 0.1628, 0.4862, 0.5868]}, "method": {"name": "r²SCAN supercell at one k-point, searched from several starting structures in PBEsol, corrected for its size, and set against HSE06's band edges", "program": "VASP 6.6.1, with our DFT code for the band edges and the permittivity, and pydefect 0.10.1 for the correction", "known_error": "Twenty-nine levels of Ti to Cu, nearly all in tetrahedral semiconductors, were 0.2 eV from measured ones on average, but both in gaps of over 3.5 eV were 0.8 too high; formation energies were 0.5 eV off for Schottky and Frenkel pairs, nearly all in halides, and a like calculation of neutral oxygen vacancies was 0.8 eV off."}, "notes": ["The remaining notes are on the crystal's structure and ground state.", "The gap in r²SCAN is typically 20 to 30% too narrow, by our tests."], "caution": "Some of these results are doubtful; see the notes after them.", "values": {"host_band_gap_eV": 3.3, "stable_charges": [1, 0, -1, -2], "transition_levels": [{"charges": "+1/0", "above_valence_band_eV": 0.52, "below_conduction_band_eV": 2.79}, {"charges": "0/-1", "above_valence_band_eV": 2.38, "below_conduction_band_eV": 0.92}, {"charges": "-1/-2", "above_valence_band_eV": 3.13, "below_conduction_band_eV": 0.17}], "formation_energy_with_fermi_level_at_valence_band_top_eV": {"+1": 0.69, "0": 1.21, "-1": 3.59, "-2": 6.72, "-3": 10.29}, "formation_energy_with_fermi_level_in_mid_gap_eV": 1.21, "growth_for_these_energies": {"favours_the_defect": "most", "chemical_potentials_from_elements_at_0_K_eV": {"Mn": -2.14, "Sr": -4.92}, "in_equilibrium_with": ["solid SrB₂S₄ from the Materials Project", "solid MnS from the Materials Project"]}, "unpaired_electrons": {"+1": 4, "0": 5, "-1": 4, "-2": 3}, "capture_of_a_carrier": {"charge_before": -1, "captures": "hole", "zero_phonon_line_eV": 2.38, "relaxation_energy_eV": 1.09, "mean_phonon_energy_meV": 49, "huang_rhys_factor": 22.3, "classical_barrier_to_nonradiative_capture_eV": 0.38, "emission_peak_if_radiative_eV": 1.29, "emission_width_at_300_K_eV": 0.63}}, "structure": {"cell": {"a": 10.241, "b": 6.646, "c": 15.512, "beta": 102.3}, "sites": [["Sr", "4e", 0, 0.0192, 0.25], ["Sr", "8f", 0.1628, 0.4862, 0.5868], ["B", "8f", 0.1386, 0.3967, 0.8649], ["S", "8f", 0.0744, 0.2027, 0.9294], ["S", "8f", 0.111, 0.3416, 0.3923], ["S", "8f", 0.2218, 0.3069, 0.7801]], "relaxed_in": "r²SCAN", "starting_structure": "a measured one from the Crystallography Open Database"}, "ground_state": {"method": "r²SCAN", "program": "our DFT code", "energy_above_hull_meV_per_atom": 0, "magnetic_order": "none"}, "notes_on_the_results": {"notes": ["Charges from +3 to −3 were calculated, in a supercell of 66 atoms whose images lie 10.2 Å apart. There, at one mean-value k-point, away from Γ, VASP relaxed 46 defect structures with PBEsol, and then, with r²SCAN, the best at each charge that the defect held. A relaxation stops, often at its first step in the second functional, once it is predicted to gain under 4 meV more in the first or 8 meV in the second, and that gain is counted. One that runs out of steps may have up to 50 meV left. The size correction (after Kumagai and Oba) uses a static permittivity of 8.8 to 9.2 by axis. Of two sites it is on the one that is lowest at a charge of +3, by 0.18 eV in PBEsol. Its other charges were started only there, and on another site its levels may differ.", "Aligned by the mean electrostatic potential, HSE06's valence-band top lies 0.43 eV below r²SCAN's, and its conduction-band bottom 0.20 eV above r²SCAN's, whose gap is 2.67 eV with the supercell's settings. Unless it is said below, a deep level stays put while those edges move, so its depth changes by that edge's shift.", "At a charge of +1, with four unpaired electrons and 92% of the atoms' spin on one Mn, it has 6 S at 2.42 to 3.26 Å and 3 B at 2.88 to 3.50 Å, where Sr had 8 S at 3.03 to 3.18 Å and 3 B at 3.38 to 3.49 Å (of which 2 S are now 3.59 to 3.94 Å away), and lies 0.6 Å off the site, and 2 S atoms have moved 0.9 to 1.0 Å towards the defect's site. At a charge of 0, with five unpaired electrons and 97% of the atoms' spin on one Mn, it has 4 S at 2.47 to 2.56 Å and 2 B at 2.75 to 3.48 Å, where Sr had 8 S at 3.03 to 3.18 Å and 3 B at 3.38 to 3.49 Å (of which 1 B is now 4.29 Å away and 4 S are now 3.56 to 3.98 Å away), and lies 0.9 Å off the site. At a charge of −1, with four unpaired electrons and 95% of the atoms' spin on one Mn, it has 1 B at 2.21 Å and 4 S at 2.45 to 2.61 Å, where Sr had 8 S at 3.03 to 3.18 Å and 3 B at 3.38 to 3.49 Å (of which 2 B are now 3.81 to 4.79 Å away and 4 S are now 3.96 to 4.42 Å away), and lies 1.4 Å off the site. At a charge of −2, with three unpaired electrons and 89% of the atoms' spin on one Mn, it has 2 B at 2.18 to 2.22 Å and 4 S at 2.32 to 2.71 Å, where Sr had 8 S at 3.03 to 3.18 Å and 3 B at 3.38 to 3.49 Å (of which 2 B are now 4.19 to 5.84 Å away and 5 S are now 3.36 to 5.50 Å away), and lies 2.5 Å off the site.", "At a charge of −1 the defect can capture a hole from the valence-band top, which frees 2.38 eV. The atoms then move, by 5.1 amu^½ Å in mass-weighted distance, and give 1.09 eV to phonons, so the emission peaks at 1.29 eV. Of that relaxation, 0.20 eV is the correction for the cell's size, mostly for the ions' polarisation beyond it. The motion and its forces are only those within the cell. By the forces that set off that motion, the phonons' mean energy is 49 meV, and so the Huang–Rhys factor is 22. That makes the band 0.54 eV wide at half its height in the cold, and 0.63 eV at 300 K. The two states' parabolas cross 0.38 eV up, which is the classical barrier to capture without light. Any error in HSE06's gap passes into these energies. Stiff modes rule the phonons' mean energy, so the Huang–Rhys factor is a lower bound. This isn't the light of a transition within Mn's own d or f shells, which wasn't calculated. The hole is taken from its band's edge, though by this method it first traps itself in this crystal, by 0.27 eV, which would lower the zero-phonon line by as much. In our tests in GaN, this method's emission peaks were 0.15 to 0.9 eV too low.", "Where Mn has a partly filled d or f shell, its levels are less sure, since r²SCAN misplaces such a shell. That near the conduction-band bottom, and at so high a charge, (−1/−2) may not lie in the gap at all, given the error of the correction for the cell's size.", "With the Fermi level at the valence-band top, the formation energy is 3.47 eV at a charge of +3 and 2.26 eV at +2. By these runs those charges are never stable, and in a larger cell the defect may not keep them.", "Elemental Mn is taken as antiferromagnetic, body-centred cubic δ-Mn. That came out below α-Mn, the real form at room temperature, in the collinear magnetic orders that we calculated.", "At a charge of −3, where it isn't stable, the last carriers may be the band's own, which only so small a cell holds near the defect. The level (−1/−2) lies inside r²SCAN's own conduction band, and would leave the gap if it moved with that edge to HSE06's. By this method, the last electron at a charge of −2 is bound hardly more deeply, if at all, than one that traps itself in the perfect crystal, which gains perhaps 0.20 eV with its self-interaction avoided. So it may belong or pass to the host, and that charge may not be stable. At a charge of −2 it has moved so far that it is really an interstitial beside a vacancy. Only the nearest neighbours are listed, so longer bonds may be left out. HSE06 often makes so wide a gap too narrow, by a few tenths of an eV or, in the widest, by over 2 eV, so levels may lie further from one edge or both than is given, and one just inside the true gap may be missed. The edges' error also passes into the formation energies of charged states, and of those with a shallow or localised carrier."]}, "run_times": {"this_property": ["Our DFT code, r²SCAN single point (22 atoms, 24 k-points): 12 s on 4 vCPUs (AMD EPYC).", "Our DFT code, HSE06 single point with band energies (22 atoms, 30 k-points, bands at 4 k-points): 2.3 min on 32 vCPUs (AMD EPYC).", "Our DFT code, r²SCAN single point with band energies (22 atoms, 36 k-points, bands at 4 k-points): 18 s on 4 vCPUs (AMD EPYC).", "Our DFT code, r²SCAN DFPT Γ-point phonons, permittivity and Born charges with their ground state (22 atoms, 32 k-points, further k-points of its own for the field's response): 81 s on 16 vCPUs (AMD EPYC).", "pydefect, finite-size charge corrections, 50 runs: 2 to 3 s each on 4 vCPUs, summing to 2.0 min.", "Its runs, timed or not, include those on the perfect crystal, and any on an element, but not those behind its hull of competing phases."]}}